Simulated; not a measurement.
{"formula": "C10H21NO3", "space_group": "P2_1", "property": "Bader charges", "method": {"name": "r²SCAN+rVV10, with Bader's analysis of the density", "program": "our DFT code", "known_error": "In our tests on over 100 crystals, our DFT code's and VASP's mean charges of an element differed by 0.01 e in the median, and by about 0.3 e at most, in perchlorates, where our DFT code's match a calculation with all the electrons."}, "notes": ["Sites are numbered by element in the order of the structure's list, and are given only where an element's atoms differ by 0.05 e or more.", "A Bader charge is not an oxidation state: in a salt it's usually smaller, and in an alloy it also counts how the atoms share the space.", "Our own script averages the atoms' charges, and gives any maximum of the density on a bond between two like atoms of a non-metal or metalloid to those atoms.", "The remaining notes are on the crystal's structure and ground state.", "In a crystal of molecules, the gap in r²SCAN+rVV10 was typically 35 to 45% narrower than by G₀W₀ in our tests."], "structure": {"cell": {"a": 8.648, "b": 7.829, "c": 8.504, "beta": 115.33}, "sites": [["C", "2a", 0.0005, 0, 0.1781], ["C", "2a", 0.0584, 0.5886, 0.6941], ["C", "2a", 0.0841, 0.0501, 0.4891], ["C", "2a", 0.1138, 0.3433, 0.8907], ["C", "2a", 0.1973, 0.9171, 0.4604], ["C", "2a", 0.2356, 0.5101, 0.7349], ["C", "2a", 0.2566, 0.9004, 0.0358], ["C", "2a", 0.2589, 0.8303, 0.203], ["C", "2a", 0.2851, 0.4102, 0.9048], ["C", "2a", 0.4369, 0.7723, 0.3283], ["H", "2a", 0.0066, 0.5816, 0.9283], ["H", "2a", 0.0318, 1.0032, 0.5773], ["H", "2a", 0.0678, 0.726, 0.7154], ["H", "2a", 0.0705, 0.2384, 0.7966], ["H", "2a", 0.1207, 0.2978, 0.0145], ["H", "2a", 0.1286, 0.9386, 0.9432], ["H", "2a", 0.1587, 0.1651, 0.5449], ["H", "2a", 0.148, 0.7873, 0.4501], ["H", "2a", 0.173, 0.721, 0.1773], ["H", "2a", 0.1905, 0.3214, 0.295], ["H", "2a", 0.2243, 0.4232, 0.6299], ["H", "2a", 0.259, 0.5049, 0.3567], ["H", "2a", 0.3008, 0.8008, -0.0251], ["H", "2a", 0.3308, 0.9177, 0.5545], ["H", "2a", 0.3301, 0.6063, 0.7422], ["H", "2a", 0.3423, 0.0098, 0.0635], ["H", "2a", 0.3421, 0.4946, 1.0181], ["H", "2a", 0.3769, 0.3078, 0.9226], ["H", "2a", 0.4537, 0.1359, 0.4531], ["H", "2a", 0.4946, 0.7109, 0.2498], ["H", "2a", 0.5162, 0.8834, 0.3917], ["O", "2a", 0.1538, 0.4406, 0.2926], ["O", "2a", 0.2757, 0.1179, 0.3008], ["O", "2a", 0.4274, 0.6567, 0.4512], ["N", "2a", 0.1895, 0.9655, 0.2852]], "relaxed_in": "r²SCAN+rVV10", "starting_structure": "a measured one from the Crystallography Open Database"}, "values": {"mean_charges_e": {"C": 0.13, "H": 0.12, "O": -1.09, "N": -0.49}, "charges_of_unlike_sites_e": {"C1": 0.25, "C2": 0.02, "C3": -0.01, "C4": -0.01, "C5": 0.25, "C6": 0.0, "C7": -0.03, "C8": 0.26, "C9": 0.02, "C10": 0.54, "H1": 0.06, "H2": 0.07, "H3": 0.03, "H4": 0.01, "H5": 0.05, "H6": 0.06, "H7": 0.01, "H8": 0.05, "H9": 0.06, "H10": 0.62, "H11": 0.02, "H12": 0.61, "H13": 0.01, "H14": 0.07, "H15": 0.01, "H16": 0.04, "H17": -0.01, "H18": 0.0, "H19": 0.64, "H20": 0.0, "H21": 0.04, "O1": -1.27, "O2": -0.77, "O3": -1.23}, "mean_basin_volumes_Å3": {"C": 7.9, "H": 5.5, "O": 16.0, "N": 6.3}}, "ground_state": {"method": "r²SCAN+rVV10", "program": "our DFT code", "energy_above_hull_meV_per_atom": 155, "magnetic_order": "none"}, "notes_on_the_results": {"notes": ["The basins leave out 4% of the cell, where the density is under 0.001 electrons per bohr³.", "The remaining notes are on the crystal's structure and ground state.", "Its volume ends 8% smaller than in the measured structure from which it began. The calculation leaves out thermal and zero-point expansion."]}, "run_times": {"this_property": ["Our DFT code, r²SCAN+rVV10 single point with Bader charges (70 atoms, 72 k-points): 39 s on 16 vCPUs (AMD EPYC)."]}}